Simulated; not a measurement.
{"formula": "Ba2SrGe2", "space_group": "P4/mbm", "property": "relaxed structure and formation energy", "method": {"name": "r²SCAN", "program": "dft", "known_error": "On alloys and other crystals with few anions or none in our tests, it missed measured formation enthalpies by 0.05 eV per atom and volumes by 1.5% on average. Its competing phases and elements may have used any of our builds. Put on one zero, their energies agreed within 0.13 meV per atom in nine of ten, but about one magnetic run in fifty ended in another state."}, "notes": ["A learned potential took the relaxation's first steps, and DFT finished it. No distortion of lower symmetry was looked for, except any that an order of spins or orbitals brings, so the crystal may be unstable against one.", "The hull is built from a list of measured and predicted phases of these elements, in the same method. Most of those were relaxed by a learned potential and then loosely by DFT, which in a few left the potential's cell as it was.", "The states at the Fermi level are averaged over about 0.1 eV.", "The formation energy is relative to bcc Ba, fcc Sr (ferromagnetic in r²SCAN, unlike the real metal; the moments lower that metal by about 8 meV per Sr atom) and diamond Ge.", "Our list of phases has no other structure of this formula, so none was compared."], "caution": "Some of these results are doubtful; see the notes after them.", "values": {"formation_energy_eV_per_atom": -0.6, "energy_above_hull_meV_per_atom": 85, "cohesive_energy_eV_per_atom": 3.33, "band_gap_eV": 0.0, "states_at_fermi_level_per_eV_per_atom": 0.95, "unenhanced_sommerfeld_coefficient_mJ_per_K2_per_mol_of_atoms": 2.23, "density_g_per_cm3": 4.73, "volume_Å3_per_atom": 35.65, "magnetic_order": "antiferromagnetic", "kind_of_order_is_decided_in_this_method": true, "net_moment_μB_per_formula_unit": 0.0, "dimensions_of_bonding": 3, "is_polar": false, "nearest_neighbours_Å": {"Ge–Ge": 2.54, "Sr–Ge": 3.4, "Ba–Ge": 3.48}, "neighbours": {"Ba": "6 Ge (4 at 3.48 and 2 at 3.67 Å), 5 Ba (1 at 4.00 and 4 at 4.39 Å) and 4 Sr at 4.02 Å", "Sr": "4 Ge at 3.40 Å and 8 Ba at 4.02 Å", "Ge": "1 Ge at 2.54 Å, 2 Sr at 3.40 Å and 6 Ba (4 at 3.48 and 2 at 3.67 Å)"}, "lowest_mixture_of_other_formulas": [{"formula": "BaSrGe", "space_group": "Pnma", "share_of_atoms": 0.6, "formation_energy_eV_per_atom": -0.663, "structure_is_by_analogy": true}, {"formula": "BaGe", "space_group": "Cmcm", "share_of_atoms": 0.4, "formation_energy_eV_per_atom": -0.719, "structure_is_from": "the Materials Project"}], "energy_above_that_mixture_meV_per_atom": 85}, "structure": {"cell": {"a": 8.357, "c": 5.104}, "sites": [["Ba", "4g", 0.1693, 0.6693, 0], ["Sr", "2b", 0, 0, 0.5], ["Ge", "4h", 0.3925, 0.8925, 0.5]], "relaxed_in": "r²SCAN", "before_relaxation": {"source": "a calculated one from the Alexandria database", "space_group": "P4/mbm", "cell": {"a": 8.409, "c": 5.137}, "sites": [["Ba", "4g", 0.1706, 0.6706, 0], ["Sr", "2b", 0, 0, 0.5], ["Ge", "4h", 0.3923, 0.8923, 0.5]]}}, "notes_on_the_results": {"notes": ["Only some starts reach its moments, and DFT often gives such a metal moments that the real one lacks, so this one's may not be real."]}, "run_times": {"relaxation_and_ground_state": ["The learned potential PET-MAD, first guess at the structure, which DFT may not use (10 atoms): 19 s on 4 vCPUs (Intel Xeon).", "r²SCAN single point, 7 runs (10 atoms): from 12 s (90 k-points, light settings) to 80 s (90 k-points, spin-polarised, light settings) on 4 vCPUs (Intel Xeon), summing to 3.8 min.", "r²SCAN single point, 3 runs (20 atoms, 54 k-points, spin-polarised, light settings): 10 to 25 s each on 16 vCPUs (Intel Xeon), summing to 48 s.", "r²SCAN relaxation, 7 runs: from 7 s (10 atoms, 250 k-points, 2 steps) to 30 s (20 atoms, 150 k-points, spin-polarised, 2 steps) on 16 vCPUs (Intel Xeon), summing to 2.3 min.", "r²SCAN single point with band energies (20 atoms, 150 k-points, bands at 42 k-points, spin-polarised): 43 s on 16 vCPUs (Intel Xeon).", "Together these used 77 vCPU-minutes."]}}